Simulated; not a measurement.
{"formula": "KAsSeS", "space_group": "Cc", "property": "effective masses", "method": {"name": "r²SCAN+rVV10 without spin–orbit coupling or phonons, as the bare bands' conductivity masses, averaged over each edge's carriers at 300 K", "program": "The DFT code and BoltzTraP2 26.3.1", "known_error": "In our tests against HSE06 with spin–orbit coupling, r²SCAN's mean masses were 8% off for the electrons of 12 semiconductors and 13% off for the holes of nine, which were mostly too light."}, "notes": ["A carrier's mass is the harmonic mean over directions.", "The distance to the next band is the least at one k-point, among the states within 0.1 eV of the edge.", "Coordinates of k are in the reciprocal axes of the conventional cell.", "The remaining notes are on the crystal's structure and ground state.", "The gap in r²SCAN+rVV10 is typically 20 to 30% too narrow, by our tests."], "caution": "The crystal's structure or ground state is in some doubt; see the notes after the results.", "values": {"electron_mass_mₑ": 0.69, "electron_masses_by_direction_mₑ": {"along b": 0.32, "along c": 0.83, "normal to the bc plane": 36}, "electron_density_of_states_mass_mₑ": 2.3, "effective_density_of_conduction_states_at_300_K_per_cm3": 8.8e+19, "conduction_bottom_at": "zone-boundary point k = (0.5, 0.5, 0)", "distance_to_the_next_conduction_band_eV": 0.83, "hole_mass_mₑ": 1.8, "hole_masses_by_direction_mₑ": {"along b": 1.1, "along c": 1.3, "normal to the bc plane": 32}, "hole_density_of_states_mass_mₑ": 3.1, "effective_density_of_valence_states_at_300_K_per_cm3": 1.4e+20, "valence_top_at": "zone-boundary point k = (0.5, 0.5, 0)", "distance_to_the_next_valence_band_eV": 0.1}, "structure": {"cell": {"a": 12.925, "b": 6.184, "c": 6.066, "beta": 106.03}, "sites": [["K", "4a", 0, 0.2374, 0], ["As", "4a", 0.2282, 0.2895, 0.651], ["Se", "4a", 0.2709, 0.3328, 0.0742], ["S", "4a", 0.0555, 0.2649, 0.5334]], "relaxed_in": "r²SCAN+rVV10", "starting_structure": "a calculated one, made by putting other elements into a structure from the Materials Project or the Crystallography Open Database and relaxing it with the learned potential PET-OMat"}, "ground_state": {"method": "r²SCAN+rVV10", "program": "dft", "energy_above_hull_meV_per_atom": 7, "magnetic_order": "none"}, "notes_on_the_results": {"notes": ["The remaining notes are on the crystal's structure and ground state.", "The crystal's relaxation moved far from the starting structure."]}, "run_times": {"this_property": ["r²SCAN+rVV10 single point with band energies, 3 runs (8 atoms, 48 k-points): from 11 s (bands at 1 k-point) to 32 s (bands at 59 k-points) on 4 vCPUs (Intel Xeon), summing to 68 s.", "r²SCAN+rVV10 single point with band energies, 4 runs (8 atoms, 48 k-points): from 9 s to 23 s (both of those: bands at 320 k-points) on 16 vCPUs, summing to 62 s.", "BoltzTraP2, band interpolation and Boltzmann transport (8 atoms, 4 bands, 633 irreducible k-points): 26 s on 4 vCPUs (AMD EPYC).", "Together these used 23 vCPU-minutes."]}}